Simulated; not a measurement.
{"formula": "Mn2InO5", "space_group": "Cmcm", "property": "altermagnetism and spin splitting", "method": {"name": "r²SCAN+U (U = 1.7 eV on Mn)", "program": "dft", "known_error": "Its classing of a given order agreed with a second analysis for all 137 antiferromagnets in our tests, so it is as sure as the calculated order and structure."}, "notes": ["In the calculated order, spins are opposed in all of the Mn–Mn pairs at 2.88 Å and in none at 3.15 Å. The real crystal's pattern can be another.", "The remaining notes are on the crystal's structure and ground state.", "r²SCAN+U can choose the wrong magnetic order, or give one to a crystal that really has none."], "caution": "The crystal's structure or ground state is in some doubt; see the notes after the results.", "values": {"is_altermagnet": false, "largest_spin_moment_within_a_sphere_μB": 3.05, "best_other_order_less_best_altermagnet_meV_per_magnetic_atom": -22}, "structure": {"cell": {"a": 3.967, "b": 9.699, "c": 9.967}, "sites": [["Mn", "8f", 0, 0.1374, 0.0552], ["In", "4c", 0, 0.7948, 0.25], ["O", "4c", 0, 0.211, 0.25], ["O", "8f", 0, 0.0474, 0.6092], ["O", "8f", 0, 0.3136, 0.551]], "relaxed_in": "r²SCAN+U (U = 1.7 eV on Mn)", "starting_structure": "a calculated one from the Alexandria database"}, "ground_state": {"method": "r²SCAN+U", "program": "dft", "energy_above_hull_meV_per_atom": 100, "magnetic_order": "antiferromagnetic"}, "notes_on_the_results": {"notes": ["It isn't an altermagnet, since a translation takes one spin's atoms to the other's, which makes the two spins' bands the same at every k-point. Of the orders that were searched, the best altermagnet lies 22 meV per Mn higher. That compares the best order of each sort on the structure and k-points of the search's rougher runs, and so leaves out what each gains by relaxing.", "The remaining notes are on the crystal's structure and ground state.", "Another structure of this formula, one from the Materials Project in space group Pbam, lies 94 meV per atom below the crystal.", "The crystal comes out as a metal with its U, which suits insulators: a U favours moments, and an order of charges or orbitals that would open a gap can be missed."]}}